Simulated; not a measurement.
{"formula": "Sm3Ir2Si2", "space_group": "Cmcm", "property": "surface energy and work function", "of": {"face": "(0 1 0)", "termination": "2 Sm, with Ir at 0.95 Å beneath it as cut"}, "method": {"name": "r²SCAN on a slab", "program": "our DFT code", "known_error": "In our r²SCAN tests, work functions were 0.2 eV too low on average and up to 0.7 (37 faces of 16 crystals), and five elements' mean surface energies within 21% of measurement; compounds' are untested."}, "notes": ["The surface stress is rough: in our test on one face of a metal, it went from 0.8 to 1.9 N/m with the mesh and the thickness.", "The cut isn't flat, but goes round some atoms.", "The slab is bare and stoichiometric. A learned potential (PET-OMat) chose its cut and starting positions, from which r²SCAN relaxed it. A reconstruction may have been missed, and no other thickness was tried.", "The values leave out spin–orbit coupling.", "The remaining notes are on the crystal's structure and ground state.", "Sm is calculated as trivalent, with its 4f electrons held in the core, so their moment and levels are left out. Its PAW file is pslibrary's, regenerated with an added f projector that was set by agreement with VASP.", "The ground state's values with spin–orbit coupling are our DFT code's without it, plus the changes that VASP finds in r²SCAN, since our DFT code can't add it with our PAW files that hold 4f electrons in the core."], "structure": {"cell": {"a": 4.12, "b": 10.602, "c": 13.329}, "sites": [["Sm", "4c", 0, 0.02, 0.25], ["Sm", "8f", 0, 0.271, 0.6044], ["Ir", "4a", 0, 0, 0], ["Ir", "4c", 0, 0.3187, 0.25], ["Si", "8f", 0, 0.4408, 0.0879]], "relaxed_in": "r²SCAN", "starting_structure": "a measured one from the Crystallography Open Database", "slab": {"atoms": 28, "thickness_A": 10.6, "surface_cell": {"a": 4.12, "b": 13.33, "gamma": 90.0}}}, "values": {"surface_energy_J_per_m2": 1.24, "work_function_eV": 2.33, "tensile_surface_stress_averaged_over_directions_N_per_m": 0.8, "outer_atoms_move_out_from_slab_middle_A": {"Sm": -0.24}}, "ground_state": {"method": "r²SCAN", "program": "our DFT code", "energy_above_hull_meV_per_atom": 0, "magnetic_order_without_4f_moments": "none"}, "notes_on_the_results": {"notes": ["The cut breaks 21.9 Sm–Sm (3.49 to 3.59 Å), 18.2 Sm–Ir (3.17 to 3.48 Å) and 14.6 Sm–Si (3.06 to 3.13 Å) bonds per nm², for the two new faces together."]}, "run_times": {"this_property": ["The learned potential PET-OMat, first guess at the structure, which DFT may not use (14 atoms): 7 s on 4 vCPUs (Intel Xeon).", "The learned potential PET-OMat, screening and relaxations of candidate slabs, 3 runs (at most 112 atoms): from 33 s (1 face) to 5.0 min (14 faces) on 16 vCPUs (Intel Xeon), summing to 6.1 min.", "Our DFT code, r²SCAN relaxation in a fixed cell, 3 runs (cell with vacuum): from 33 s (14 atoms, 81 k-points, 5 steps) to 92 s (70 atoms, 12 k-points, 6 steps) on 16 vCPUs (Intel Xeon), summing to 3.0 min.", "Our DFT code, r²SCAN single point, 6 runs: from 26 s (14 atoms, 980 k-points) to 1.9 min (14 atoms, 960 k-points) on 16 vCPUs, summing to 5.6 min.", "Together these used 3.9 vCPU-hours.", "These runs were for 3 cuts of its faces together."]}}